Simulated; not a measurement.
{"formula": "CaLaPtAu", "space_group": "Amm2", "property": "optical response and colour of a metal", "method": {"name": "r²SCAN", "program": "dft", "known_error": "In our tests on 21 metals, its reflectance near 633 nm missed the measured one by 4 percentage points in the median, but by 19 to 28 in copper, TiN and AuAl₂, and in an earlier test by 38 in VN."}, "notes": ["The spectrum is that of independent particles, without local fields or spin–orbit coupling. The free electrons' damping isn't calculated, but taken as 0.1 eV. The transitions between bands are smeared by 0.1 eV, and their lifetimes, which would smooth peaks and dips, are left out.", "A reflectance is a flat surface's at normal incidence, and the colour is that of its mirror reflection in daylight. They and ε are means over polarisations. The film is free-standing and has that mean ε, and the sunlight is AM1.5G. The sphere is far smaller than the wavelength, and a value for a range is a mean over photon energy. The dip is the lowest clear local minimum from 390 to 750 nm, and its place is only rough.", "r²SCAN puts the filled d bands of Au too high, so any transitions from them begin too low, in a true metal by some tenths of an eV. r²SCAN misplaces the f levels of La, so the transitions from or to them are unreliable.", "The lowest plasmon is taken as the first energy at which ε₁ rises through zero with an ε₂ under 2, or under 5 if that zero is sharp. The strongest peak of energy loss can lie far higher. Over 8 eV ε₁ often grazes zero, so the plasmon can be many eV wide, and another zero could have counted. Its energy hasn't been tested against measurement."], "values": {"unscreened_plasma_energy_of_free_electrons_eV": 4.02, "least_unscreened_plasma_energy_over_polarisations_eV": 3.29, "polarisation_of_plasmon_and_onset": "along a", "lowest_plasmon_eV": 11.3, "interband_onset_eV": null, "reflectance_percent": {"450 nm": 43, "550 nm": 38, "633 nm": 34, "650 nm": 38}, "permittivity_at_633_nm": {"ε1": 0.96, "ε2": 6.8}, "dip_in_reflectance": {"wavelength_nm": 610, "reflectance_percent": 32}, "interband_ε2": {"0.5 eV": 55, "0.75 eV": 36, "1 eV": 27, "1.25 eV": 19, "1.5 eV": 13, "2 eV": 6.8, "3 eV": 13, "5 eV": 6.8}, "colour_CIELAB": {"L*": 67, "a*": -3, "b*": -7, "C*": 7}, "sunlight_absorbed_by_an_opaque_piece_percent": 45, "daylight_through_a_10_nm_film_percent": 40, "width_of_hyperbolic_range_eV": 0.0, "absorption_of_a_small_sphere_in_water_um2_per_um3": {"400 to 700 nm": 19, "700 to 1350 nm": 8.8}, "mean_interband_ε2_from_800_to_2500_nm": 29}, "structure": {"cell": {"a": 4.425, "b": 4.024, "c": 11.338}, "sites": [["Ca", "2a", 0, 0, 0], ["La", "2b", 0.5, 0, 0.2756], ["Pt", "2a", 0, 0, 0.7295], ["Au", "2b", 0.5, 0, 0.5559]], "relaxed_in": "r²SCAN", "starting_structure": "a calculated one from the Alexandria database"}, "ground_state": {"method": "r²SCAN", "program": "dft", "energy_above_hull_meV_per_atom": 28, "magnetic_order": "none"}, "notes_on_the_results": {"notes": ["The free electrons' plasma energy is 4.02 eV (4.4 along a, 4.3 along b and 3.3 along c). The plasmon is given for light polarised along a, where the crystal conducts best. That polarisation's ε₁ first rises through zero at 1.85 eV, but with an ε₂ of 8.3 that is too damped to count as a plasmon. The lowest zero that is sharp, or has little loss, is the plasmon at 11.30 eV.", "Up to 8 eV, the mean ε₂ of the transitions between bands has a local peak of 13 at 2.8 eV. For light polarised along a, the ε₂ of the transitions between bands is already over 1 at 0.3 eV, the lowest energy that is looked at, so no onset is given. A clear window, in which it stays under 1 just above the plasmon, is looked for only where the plasmon lies under 5 eV.", "At 633 nm, by axis, ε is 3.2 + 7.9i along a, 0.02 + 6.5i along b and −0.36 + 6.0i along c. Depending on the polarisation, it reflects 32% along a, 35% along b and 35% along c, a contrast of 3 points.", "Between 0.5 and 5 eV, a small sphere of it in water absorbs with its most prominent peak at 1.86 eV, where its cross-section for each volume is 26 μm² per μm³ and ε is −3.1 + 6.4i for the polarisation that absorbs most. By 5 eV that cross-section has risen further, to 60. The sphere's plasmon needs ε₁ near −3.5 and a small ε₂.", "From 4.08 eV to 5.20 eV, ε₁ is negative for one polarisation and positive for another, and that is the widest of several such stretches. But to count as hyperbolic it has to be larger in size than ε₂ in both, and no such range is 0.05 eV wide. Within that stretch it comes nearest at 5.06 eV, where ε is −1.2 + 7.3i along a, 1.3 + 7.5i along b and 0.02 + 6.2i along c."]}, "run_times": {"this_property": ["r²SCAN single point with independent-particle optics (4 atoms, 576 k-points, 81 bands, k·p interpolation between the k-points): 64 s on 4 vCPUs (AMD EPYC)."]}}